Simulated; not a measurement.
{"property": "formation energy and charge levels of a defect in a 2D semiconductor or insulator", "host": "monolayer ZrS₂ (1T)", "formula": "ZrS2", "defect": "the atoms of NO on a site of S", "symbol": "NO_S", "series": ["Groups on a site of S, in monolayer ZrS₂, with what is put in changing", "Monolayers with NO on the site of an anion, with the host changing"], "method": "Plane-wave PAW DFT in our DFT code, on a free-standing monolayer that repeats only in its plane, with no symmetry and no vibrations. r²SCAN+rVV10 made 98 rough relaxations in a cell of 36 sites at one k-point, from different sites, remade bonds, random moves and net spins, and from the lowest neutral shapes among 120 relaxations in a learned potential. The search had no starts from the learned potential PET-MAD. In 3,051 other cases its starts gave a neutral form over 0.1 eV (4% of a typical gap) below the other first starts' in 1.0%, and such a form of another defect in 2.4%. That test covered only neutral states. r²SCAN+rVV10 relaxed the lowest few at each charge in the main cell of 108 sites at Γ, and HSE06, which has no dispersion here, relaxed the lowest few of those, and each charge's shape at the next. r²SCAN+rVV10 also tried HSE06's lowest. rev-vdW-DF2 relaxed only r²SCAN+rVV10's lowest, or failing that HSE06's. Each of these three functionals has its own lattice, which is held. Forces were brought under 0.025 eV/Å. The charges from −2 to +2 were tried. The screened hybrid is a single point on HSE06's structure. It is r²SCAN with a share of exact exchange that follows the sheet's calculated screening, from 9% at short range to 100% at long range. Spin–orbit coupling is only in the values that name it, which are single points with any moment along the normal. Each listed charge's lowest state in the main cell was tested by our DFT code's search for lower electronic states. A charged cell is corrected to a lone defect by our own form of the dielectric-slab correction (after Komsa and others, Phys. Rev. X 4, 031044), with r²SCAN+rVV10's static polarisabilities and the far atoms' potentials.", "lab_check_and_known_error": "This kind missed its lab check for levels, sites and ionisation energies, and passed it for the type of doping. The levels were measured by tunnelling in Mo and W dichalcogenides on substrates, while these sheets are free, and are themselves uncertain by 0.1 to 0.35 eV. With spin–orbit shifts added, HSE06's one-electron levels missed 21 measured depths by 0.30 eV on average (14% of the gap, against a mark of 10%), mostly by being shallower, and ordered 87% of clearly different pairs rightly. Its charge transition levels missed 12 by 0.29 eV (15%), the screened hybrid's by 0.27 (14%), and both ordered only 55% rightly. HSE06 had the measured type of doping in 24 of 26 cases, and the site, shape or spin in 10 of 14, some of them measured on thicker crystals, and two hosts' ionisation energies missed by 3% on average. Before doubtful measurements were set aside those were 25 of 29, 10 of 15 and, for three hosts, 6%. No formation energy was checked against a measurement. In r²SCAN+rVV10, and mostly in Mo and W dichalcogenides, a cell about twice as large moved formation energies and levels by 0.02 eV on average (under 1% of the mean energy or gap), though a shallow carrier's can move by 0.2. In that functional VASP repeated 49 formation energies to 0.02 eV on average (0.7% of their mean size), and 99 levels to under 0.01 eV (0.3% of the gap). In 59 cases from across this kind, a search with three times the starts found an HSE06 state that was over 0.1 eV lower (4% of a typical gap) at 10 of 195 charges, by up to 0.85 eV, though at none in a Mo or W dichalcogenide.", "definitions": "A defect counts as named while its guests stay near their sites and no other atom leaves its own by most of a bond. Other defects of the same atoms, such as swaps, weren't searched in full. Charge transition levels are thermodynamic, between the lowest shapes and spins found at each charge, and include the weakly screened energy of charging a sheet in vacuum. Of the band gaps, only the screened hybrid's and G₀W₀'s have that energy too, so a level just beyond another method's edge (a negative depth) can be inside a free sheet's gap. The screened hybrid's depths can be a few tenths of an eV too large, as its gap is mostly wider than G₀W₀'s and lacks spin–orbit coupling. A substrate or a dielectric would narrow the gap, and make donors and acceptors shallower. A carrier spreads over the cell if its mean weight on the outer half of the atoms is over 60% of that on all. A charge that is only such a carrier isn't counted, and a method that doesn't hold a charge has no value for its levels. A defect that is positive at mid-gap acts as a donor, and one that is negative as an acceptor, while a neutral one may still be a deep trap. There two charges are given where a level lies within 0.1 eV, and a neutral defect's spread carrier counts as given up. The screening length is 2π times the in-plane polarisability. One-electron levels are Kohn–Sham eigenvalues above that method's valence band, aligned by the far atoms with no charge correction. They're among the ten bands on either side of the last filled one, less those that spread over the cell. Without spin or spin–orbit coupling each holds two electrons. HSE06's solid reservoirs have r²SCAN+rVV10's cells, which are scaled to its own minimum unless they hold layers, chains or molecules. In a limit that is rich in one of the host's elements, the monolayer sets the other's, and no further compound is considered. A method in which the monolayer is unstable against its elements has no such limits. Heights count from the bent sheet, and nearest atoms are in Å from the defect's middle, with z along the normal. Moments are Hirshfeld's. A small v is a vacancy.", "notes": ["In HSE06 and r²SCAN+rVV10 neutral NO_S is metastable, since the same atoms are lower as another defect, which is described at the end. No barrier between them was calculated, and no other neutral value is of that form.", "At the charge -2, r²SCAN+rVV10 didn't hold a further electron at the defect.", "The charge +3 wasn't tried, and may be stable too.", "In HSE06 and the screened hybrid the charge +2 is stable over less than 0.15 eV, which is within the method's error."], "host_values": {"lattice_constants_Å": {"HSE06": [3.678], "r²SCAN+rVV10": [3.678], "rev-vdW-DF2": [3.664]}, "bonds_in_HSE06_Å": {"Zr–S": [2.56]}, "band_gap_eV": {"HSE06": 2.05, "screened hybrid": 2.86, "r²SCAN+rVV10": 1.54, "rev-vdW-DF2": 1.14, "r²SCAN+rVV10 with spin–orbit coupling": 1.49, "G₀W₀ from r²SCAN, on HSE06's structure": 2.77}, "valence_band_from_the_vacuum_eV": {"HSE06": -7.11, "screened hybrid": -7.51, "r²SCAN+rVV10": -6.8, "rev-vdW-DF2": -6.59, "r²SCAN+rVV10 with spin–orbit coupling": -6.76}, "static_screening_length_in_r²SCAN+rVV10_Å": 122.3, "carriers_trapped_by_the_perfect_sheet": {"about": "In the same cells and methods, the sheet with no defect was searched for a pair of holes or of electrons that traps itself, from joined atoms and broken bonds, and in HSE06 for a single carrier, from a few distortions. A positive depth means that they are lower trapped than in the band, and a negative one that the state is metastable. No barrier to trapping was calculated, and none of this was checked against a measurement.", "states": [{"carriers": "two holes", "structure_in_HSE06": "Of the host's atoms, these have drawn together: S–S from 3.68 to 2.08 Å. Of the host's atoms, these have drawn apart: S–Zr from 2.56 to 3.67 Å (×2). The sheet bends by 0.3 Å across the cell.", "transition": "(+2/0)", "above_the_valence_band_eV": {"HSE06": -0.04, "screened hybrid": 0.24, "r²SCAN+rVV10": -0.44}}]}, "formation_energy_eV_per_formula_unit": {"HSE06": -5.29, "r²SCAN+rVV10": -5.19, "rev-vdW-DF2": -4.7}}, "formation_energy_when_neutral_eV": {"caution": "Some of these results are doubtful; see the notes after them.", "from N₂ gas, O₂ gas and α-S": {"HSE06": -0.45, "r²SCAN+rVV10": -0.89, "rev-vdW-DF2": -1.02}, "on the two limits": "They are lower bounds, since a guest's own compounds with the host's elements may form first, which can raise them by several eV.", "Zr-rich, with N from N₂ gas and O from O₂ gas": {"HSE06": -3.1, "r²SCAN+rVV10": -3.48, "rev-vdW-DF2": -3.37}, "S-rich, with N from N₂ gas and O from O₂ gas": {"HSE06": -0.45, "r²SCAN+rVV10": -0.89, "rev-vdW-DF2": -1.02}, "notes_on_the_results": {"caution": ["At the charge 0 the same atoms were 0.1 eV lower as another defect, in HSE06, which isn't counted."]}}, "charge_with_the_Fermi_level_at_mid_gap": {"HSE06": "-1", "screened hybrid": "-1", "r²SCAN+rVV10": "-1", "rev-vdW-DF2": "-1"}, "charges_stable_within_the_gap": {"HSE06": [2, 0, -1], "screened hybrid": [2, 0, -1]}, "charge_transition_levels": [{"transition": "(+2/+1)", "caution": "Some of these results are doubtful; see the notes after them.", "from_the_vacuum_eV": {"HSE06": -6.88, "screened hybrid": -6.9, "r²SCAN+rVV10": -6.87, "rev-vdW-DF2": -6.85, "r²SCAN+rVV10 with spin–orbit coupling": -6.87}, "above_the_valence_band_eV": {"HSE06": 0.23, "screened hybrid": 0.61, "r²SCAN+rVV10": -0.07, "rev-vdW-DF2": -0.26, "r²SCAN+rVV10 with spin–orbit coupling": -0.12}, "below_the_conduction_band_eV": {"HSE06": 1.82, "screened hybrid": 2.25, "r²SCAN+rVV10": 1.61, "rev-vdW-DF2": 1.4, "r²SCAN+rVV10 with spin–orbit coupling": 1.61}, "notes_on_the_results": {"caution": ["At the charge +2 the same atoms were 0.6 eV lower as another defect, in r²SCAN+rVV10's rough search, which isn't counted. At the charge +1 the same atoms were 0.6 eV lower as another defect, in r²SCAN+rVV10's rough search, which isn't counted. In HSE06 the charge +1 is never the lowest (negative U)."]}}, {"transition": "(+1/0)", "caution": "Some of these results are doubtful; see the notes after them.", "from_the_vacuum_eV": {"HSE06": -7.24, "screened hybrid": -7.4, "r²SCAN+rVV10": -7.34, "rev-vdW-DF2": -7.24, "r²SCAN+rVV10 with spin–orbit coupling": -7.34}, "above_the_valence_band_eV": {"HSE06": -0.13, "screened hybrid": 0.11, "r²SCAN+rVV10": -0.54, "rev-vdW-DF2": -0.65, "r²SCAN+rVV10 with spin–orbit coupling": -0.58}, "below_the_conduction_band_eV": {"HSE06": 2.18, "screened hybrid": 2.75, "r²SCAN+rVV10": 2.08, "rev-vdW-DF2": 1.78, "r²SCAN+rVV10 with spin–orbit coupling": 2.08}, "notes_on_the_results": {"caution": ["In HSE06 and the screened hybrid the perfect sheet's own level for trapped holes is deeper than this one or within 0.2 eV of it, so in this step the defect holds them little better, if at all. At the charge +1 the same atoms were 0.6 eV lower as another defect, in r²SCAN+rVV10's rough search, which isn't counted. At the charge 0 the same atoms were 0.1 eV lower as another defect, in HSE06, which isn't counted. In HSE06 the charge +1 is never the lowest (negative U)."]}}, {"transition": "(0/-1)", "caution": "Some of these results are doubtful; see the notes after them.", "from_the_vacuum_eV": {"HSE06": -6.58, "screened hybrid": -6.57, "r²SCAN+rVV10": -6.52, "rev-vdW-DF2": -6.59, "r²SCAN+rVV10 with spin–orbit coupling": -6.52}, "above_the_valence_band_eV": {"HSE06": 0.53, "screened hybrid": 0.93, "r²SCAN+rVV10": 0.28, "rev-vdW-DF2": 0.01, "r²SCAN+rVV10 with spin–orbit coupling": 0.24}, "below_the_conduction_band_eV": {"HSE06": 1.52, "screened hybrid": 1.92, "r²SCAN+rVV10": 1.26, "rev-vdW-DF2": 1.13, "r²SCAN+rVV10 with spin–orbit coupling": 1.26}, "notes_on_the_results": {"caution": ["At the charge 0 the same atoms were 0.1 eV lower as another defect, in HSE06, which isn't counted."]}}, {"transition": "(+2/0)", "caution": "Some of these results are doubtful; see the notes after them.", "from_the_vacuum_eV": {"HSE06": -7.06, "screened hybrid": -7.15, "r²SCAN+rVV10": -7.11, "rev-vdW-DF2": -7.05, "r²SCAN+rVV10 with spin–orbit coupling": -7.11}, "above_the_valence_band_eV": {"HSE06": 0.05, "screened hybrid": 0.36, "r²SCAN+rVV10": -0.31, "rev-vdW-DF2": -0.45, "r²SCAN+rVV10 with spin–orbit coupling": -0.35}, "below_the_conduction_band_eV": {"HSE06": 2.0, "screened hybrid": 2.5, "r²SCAN+rVV10": 1.84, "rev-vdW-DF2": 1.59, "r²SCAN+rVV10 with spin–orbit coupling": 1.84}, "notes_on_the_results": {"caution": ["In HSE06 and the screened hybrid the perfect sheet's own level for trapped holes is deeper than this one or within 0.2 eV of it, so in this step the defect holds them little better, if at all. At the charge +2 the same atoms were 0.6 eV lower as another defect, in r²SCAN+rVV10's rough search, which isn't counted. At the charge 0 the same atoms were 0.1 eV lower as another defect, in HSE06, which isn't counted."]}}], "agreement_of_the_methods": "HSE06, r²SCAN+rVV10 and rev-vdW-DF2 agree on the sign of the formation energy from the elements, and span 0.57 eV, or 56% of the largest. HSE06, screened hybrid, r²SCAN+rVV10 and rev-vdW-DF2 agree on its charge at mid-gap. From the vacuum, the 4 functionals' (+2/+1) levels span 0.05 eV, or 2% of HSE06's gap. From the vacuum, the 4 functionals' (+1/0) levels span 0.16 eV, or 8% of HSE06's gap. From the vacuum, the 4 functionals' (0/-1) levels span 0.07 eV, or 3% of HSE06's gap. From the vacuum, the 4 functionals' (+2/0) levels span 0.10 eV, or 5% of HSE06's gap.", "states": [{"charge": 2, "method": "HSE06", "net_spin_μB": 1, "structure": "One N lies 1.30 Å from the sheet's middle plane, bridging two atoms, with 2 S at 1.67 Å and 1 Zr at 2.08 Å. One O lies 1.02 Å inwards and 0.05 Å sideways from a site of S, with 3 Zr at 2.08 and 2.10 (×2) Å. Of the host's atoms, these have drawn apart: S–Zr from 2.56 to 3.06 Å, S–Zr from 2.56 to 3.08 Å, S–Zr from 2.56 to 3.10 Å and S–Zr from 2.56 to 3.14 Å. The sheet bends by 0.4 Å across the cell.", "largest_moments_μB": ["N 0.34", "S 0.22", "S 0.21"], "Bader_charges_e": ["N -1.39", "O -1.32"], "one_electron_levels_in_the_gap_eV": {"HSE06": ["0.03: up, filled, 82% on S, 10% on N, 8% on Zr", "1.48: down, empty, 52% on S, 27% on N, 18% on Zr"], "r²SCAN+rVV10 with spin–orbit coupling": ["0.05: filled", "0.85: empty"]}, "charge_correction_eV": 1.78, "nearest_atoms": ["N 1.21 0.68 1.00", "O -1.21 -0.68 0.09", "S 2.46 -0.34 1.42", "S 0.92 2.27 1.41", "Zr 0.39 0.25 -0.86", "Zr -1.24 -2.72 -0.41", "Zr -3.00 0.31 -0.41", "S -3.17 -1.82 -1.87", "S 0.75 -1.92 -1.94", "S -1.31 1.64 -1.95", "S 2.52 1.47 -1.73", "S 0.58 -3.65 1.17", "S -2.89 2.35 1.16", "Zr 4.49 0.50 -0.39", "S -2.96 -3.73 1.15", "S -4.73 -0.67 1.14", "Zr 2.67 3.65 -0.38", "S 4.34 2.52 1.15"]}, {"charge": 1, "method": "HSE06", "net_spin_μB": 0, "structure": "One N lies 0.31 Å beyond the sheet's outer plane of atoms, bridging two atoms, with 2 S at 1.75 Å and 1 Zr at 2.05 Å. One O lies 0.96 Å inwards and 0.10 Å sideways from a site of S, with 3 Zr at 2.08 (×2) and 2.10 Å. The sheet bends by 0.3 Å across the cell.", "Bader_charges_e": ["N -1.08", "O -1.32"], "one_electron_levels_in_the_gap_eV": {"HSE06": ["0.16: filled, 70% on S, 20% on N, 11% on Zr"], "r²SCAN+rVV10 with spin–orbit coupling": ["0.12 (×2): filled"]}, "charge_correction_eV": 0.44, "nearest_atoms": ["N 1.14 0.66 1.52", "O -1.14 -0.66 0.24", "S 2.59 -0.30 1.33", "S 1.03 2.39 1.33", "Zr 0.59 0.34 -0.43", "Zr -2.86 0.35 -0.35", "Zr -1.12 -2.65 -0.35", "S -3.04 -1.76 -1.81", "S 0.87 -1.80 -1.77", "S -1.12 1.65 -1.77", "S -2.82 2.39 1.26", "S 0.66 -3.64 1.26", "S -4.64 -0.63 1.19", "S -2.86 -3.70 1.19", "S 2.60 1.50 -1.72", "S 4.48 2.59 1.17", "Zr 4.53 0.55 -0.37", "Zr 2.74 3.65 -0.37"]}, {"charge": 0, "method": "HSE06", "net_spin_μB": 1, "structure": "One N lies 0.79 Å from the sheet's middle plane, in line with a site of S along the normal, with 1 S at 1.64 Å and 3 Zr at 2.24, 2.27 and 2.29 Å. One O lies 0.87 Å inwards from a site of S, with 3 Zr at 2.10 (×2) and 2.13 Å. Of the host's atoms, these have drawn apart: S–Zr from 2.56 to 3.46 Å and S–Zr from 2.56 to 3.52 Å. The sheet bends by 0.2 Å across the cell.", "largest_moments_μB": ["S 0.64", "N 0.22"], "Bader_charges_e": ["N -1.60", "O -1.33"], "one_electron_levels_in_the_gap_eV": {"HSE06": ["1.62: down, empty, 69% on S, 19% on N, 12% on Zr"], "r²SCAN+rVV10 with spin–orbit coupling": ["0.92: empty"]}, "nearest_atoms": ["N -0.84 1.50 0.76", "O 0.84 -1.50 0.42", "S -1.38 1.86 2.26", "Zr 2.58 -0.53 -0.23", "Zr 0.84 -3.51 -0.19", "Zr -0.90 -0.50 -0.31", "Zr -2.70 2.62 0.20", "Zr 0.83 2.69 -0.26", "S -1.08 -2.64 -1.67", "S 2.75 -2.65 -1.68", "S 0.87 0.66 -1.77", "S -2.86 0.64 -1.52", "S -1.09 3.81 -1.47", "S 2.58 1.56 1.25", "S -2.66 -1.45 1.29", "S -0.92 -4.62 1.31", "S 4.40 -1.51 1.27", "S 2.62 -4.62 1.29", "S 0.83 4.71 1.35", "S -4.70 1.59 1.44"], "next_states_found": [{"higher_by_eV": {"HSE06": 0.08}, "net_spin_μB": 1, "structure": "One N lies 0.78 Å from the sheet's middle plane, in line with a site of S along the normal, with 1 S at 1.64 Å and 3 Zr at 2.21, 2.27 and 2.31 Å. One O lies 0.87 Å inwards and 0.05 Å sideways from a site of S, with 3 Zr at 2.10 and 2.12 (×2) Å. Of the host's atoms, these have drawn apart: S–Zr from 2.56 to 3.47 Å and S–Zr from 2.56 to 3.50 Å."}, {"higher_by_eV": {"HSE06": 0.33}, "net_spin_μB": 1, "structure": "One N lies 0.88 Å from the sheet's middle plane, with 1 S at 1.68 Å and 3 Zr at 2.03, 2.23 and 2.28 Å. One O lies 0.87 Å inwards from a site of S, with 3 Zr at 2.06 (×2) and 2.21 Å. Of the host's atoms, these have drawn apart: S–Zr from 2.56 to 3.68 Å. The sheet bends by 0.2 Å across the cell."}]}, {"charge": -1, "method": "HSE06", "net_spin_μB": 0, "structure": "One N lies 0.87 Å from the sheet's middle plane, with 1 S at 1.68 Å and 3 Zr at 2.03, 2.23 and 2.28 Å. One O lies 0.88 Å inwards from a site of S, with 3 Zr at 2.07 (×2) and 2.21 Å. Of the host's atoms, these have drawn apart: S–Zr from 2.56 to 3.68 Å. The sheet bends by 0.3 Å across the cell.", "Bader_charges_e": ["N -1.56", "O -1.33"], "one_electron_levels_in_the_gap_eV": {"HSE06": [], "r²SCAN+rVV10 with spin–orbit coupling": []}, "charge_correction_eV": 0.41, "nearest_atoms": ["N -0.88 1.38 0.85", "O 0.88 -1.38 0.41", "S -0.94 2.45 2.15", "Zr -0.86 -0.25 -0.35", "Zr 0.87 -3.35 -0.24", "Zr 2.59 -0.38 -0.19", "Zr 0.76 2.78 0.27", "Zr -2.62 2.74 0.27", "S 2.82 -2.46 -1.68", "S -1.02 -2.51 -1.75", "S 0.98 0.93 -1.64", "S -2.84 0.82 -1.53", "S -0.95 3.93 -1.24", "S -2.65 -1.39 1.23", "S 2.70 1.62 1.44", "S 4.46 -1.40 1.31", "S 2.65 -4.48 1.25", "S -0.89 -4.49 1.23", "S -4.61 1.71 1.51"]}], "lowest_neutral_shapes_of_the_search": [{"method": "r²SCAN+rVV10, roughly, in the small cell", "above_the_lowest_eV": 0.0, "net_spin_μB": 1, "structure": "One N lies 0.80 Å from the sheet's middle plane, in line with a site of S along the normal, with 1 S at 1.65 Å and 3 Zr at 2.25, 2.27 and 2.30 Å. One O lies 0.84 Å inwards from a site of S, with 3 Zr at 2.11 (×2) and 2.14 Å. Of the host's atoms, these have drawn apart: S–Zr from 2.57 to 3.47 Å and S–Zr from 2.57 to 3.53 Å."}, {"method": "r²SCAN+rVV10, roughly, in the small cell", "above_the_lowest_eV": 0.08, "net_spin_μB": 1, "structure": "One N lies 0.78 Å from the sheet's middle plane, in line with a site of S along the normal, with 1 S at 1.65 Å and 3 Zr at 2.24 and 2.27 (×2) Å. One O lies 0.83 Å inwards from a site of S, with 3 Zr at 2.11 and 2.13 (×2) Å. Of the host's atoms, these have drawn apart: S–Zr from 2.57 to 3.45 Å and S–Zr from 2.57 to 3.49 Å."}, {"method": "r²SCAN+rVV10, roughly, in the small cell", "above_the_lowest_eV": 1.15, "net_spin_μB": 1, "structure": "One N lies 0.65 Å beyond the sheet's outer plane of atoms, with 1 S at 1.64 Å and 1 Zr at 2.10 Å. One O lies 0.79 Å inwards and 0.11 Å sideways from a site of S, with 3 Zr at 2.07 (×2) and 2.20 Å."}, {"method": "r²SCAN+rVV10, roughly, in the small cell", "above_the_lowest_eV": 1.66, "net_spin_μB": 1, "structure": "One N lies 0.73 Å inwards and 0.09 Å sideways from a site of S, with 3 Zr at 2.03 and 2.05 (×2) Å. One O lies 1.26 Å from the sheet's middle plane, with 1 S at 1.65 Å and 2 Zr at 2.14 and 2.30 Å. Of the host's atoms, these have drawn together: Zr–Zr from 3.68 to 3.31 Å (×2). Of the host's atoms, these have drawn apart: S–Zr from 2.57 to 3.61 Å."}], "the_same_neutral_atoms_as_another_defect": {"lower_by_eV": {"HSE06": 0.06, "r²SCAN+rVV10": 0.08}, "method": "HSE06", "net_spin_μB": 1, "structure": "One S lies 0.88 Å outwards and 0.74 Å sideways from a site of S, with 1 N at 1.64 Å and 1 Zr at 2.57 Å. From it, that site's other neighbours are 2 Zr at 3.41 and 3.55 Å. One N lies 0.56 Å inwards and 0.06 Å sideways from a site of S, with 1 S at 1.64 Å and 3 Zr at 2.25 (×2) and 2.29 Å. One O lies 0.78 Å inwards and 0.05 Å sideways from a site of S, with 3 Zr at 2.09 (×2) and 2.13 Å. Those two sites are 3.68 Å apart, in one plane of atoms."}, "run_times": ["r²SCAN+rVV10 single point in our DFT code (36 atoms): 11 s on 4 vCPUs (AMD EPYC).", "r²SCAN+rVV10 rough relaxations of the search, up to eight in turn, in our DFT code, 18 runs (37 atoms): 116 to 1,472 s each on 4 vCPUs (AMD EPYC 9755).", "relaxations with a learned potential, and not DFT (37 atoms): 11 s on one shared H100.", "r²SCAN+rVV10 single point in our DFT code, 6 runs (108 to 109 atoms): 44 to 196 s each on 16 vCPUs (AMD EPYC, AMD EPYC 9755).", "r²SCAN+rVV10 relaxation in our DFT code, 11 runs (109 atoms): 143 to 745 s each on 16 vCPUs (AMD EPYC 9755, Intel Xeon 6975P-C).", "HSE06 single point in our DFT code (108 atoms): 15 s on one H200.", "HSE06 relaxation in our DFT code, 13 runs (109 atoms): 15 to 36 s each on one H100.", "r²SCAN+rVV10 search for a lower electronic state in our DFT code, 6 runs (109 atoms): 410 to 513 s each on 16 vCPUs (AMD EPYC 9755).", "HSE06 search for a lower electronic state in our DFT code, 6 runs (109 atoms): 36 to 58 s each on one H100.", "screened hybrid single point in our DFT code (108 atoms): 37 s on one H200.", "screened hybrid single point with a search for a lower electronic state in our DFT code, 4 runs (109 atoms): 49 to 128 s each on one H100.", "rev-vdW-DF2 single point in our DFT code (108 atoms): 35 s on 16 vCPUs (AMD EPYC).", "rev-vdW-DF2 relaxation with a search for a lower electronic state in our DFT code, 4 runs (109 atoms): 185 to 547 s each on 16 vCPUs (AMD EPYC 9755).", "r²SCAN+rVV10 spin–orbit single point in our DFT code (108 atoms): 15 s on one H200.", "r²SCAN+rVV10 spin–orbit single point with a search for a lower electronic state in our DFT code, 4 runs (109 atoms): 20 to 38 s each on one H100."]}